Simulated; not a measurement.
{"formula": "MgGa2O4", "space_group": "Fd-3m", "property": "phonon spectrum", "method": {"name": "harmonic phonons by finite displacements in r²SCAN", "program": "The DFT code for the forces and phonopy 4.13 for the interpolation, with our own scripts for the force constants and sums", "known_error": "In our tests of r²SCAN on insulators without moments, the highest optical frequency at Γ, without any longitudinal shift, was typically 1.3% from the measured one (91 crystals) and the entropy at 298 K 1.2% (62), with nine in ten within about 6 and 4%, but one soft polar mode was 30% too low."}, "notes": ["The force constants are from frozen waves at 8 distinct wavevectors, on a superlattice that is at least 23 Å across.", "The LO–TO splitting is from Born charges and ε∞ found by perturbation theory with r²SCAN.", "The optical frequencies at Γ are without the shift of the longitudinal modes.", "The sums over the modes are given whether or not the crystal survives to each temperature, and leave out anharmonicity and thermal expansion.", "An instability between the calculated wavevectors could be missed, as could a weak one to a uniform strain.", "The Debye temperature is that of a Debye spectrum with the same mean frequency, and can lie far from the usual one, which rests on the sound waves.", "The dispersion's lines are in the reciprocal axes of the conventional cell, and run from Γ up to the wave that doubles the primitive cell. At ζ = 0 the longitudinal modes have their shift for that direction.", "The remaining notes are on the crystal's structure and ground state.", "The gap in r²SCAN is typically 20 to 30% too narrow, by our tests."], "caution": "The crystal's structure or ground state is in some doubt; see the notes after the results.", "structure": {"origin_choice": 2, "cell": {"a": 8.339}, "sites": [["Mg", "8a", 0.125, 0.125, 0.125], ["Ga", "16d", 0.5, 0.5, 0.5], ["O", "32e", 0.2613, 0.2613, 0.2613]], "relaxed_in": "r²SCAN", "starting_structure": "a calculated one from the Open Quantum Materials Database"}, "values": {"has_imaginary_modes": false, "highest_frequency_cm-1": 723, "optical_frequencies_at_gamma_cm-1": [139, 139, 139, 219, 219, 226, 226, 226, 299, 299, 299, 310, 310, 310, 352, 352, 380, 380, 380, 401, 404, 404, 404, 408, 408, 408, 515, 515, 515, 547, 547, 585, 585, 585, 612, 612, 612, 681, 703], "highest_longitudinal_frequency_at_gamma_cm-1": 709, "frequencies_at_zone_boundary_cm-1": {"L": [98, 98, 135, 151, 151, 187, 187, 213, 239, 239, 266, 299, 316, 316, 324, 324, 341, 354, 360, 360, 377, 377, 378, 378, 415, 415, 440, 440, 494, 521, 521, 536, 536, 563, 584, 584, 601, 601, 637, 659, 697, 723], "X": [124, 124, 159, 159, 185, 185, 210, 210, 230, 230, 279, 279, 306, 306, 325, 325, 332, 332, 358, 358, 365, 365, 407, 407, 414, 414, 469, 469, 495, 495, 552, 552, 563, 563, 580, 580, 596, 596, 628, 628, 711, 711]}, "dispersion_cm-1": {"(ζ, 0, 0)": {"ζ = 0": [0, 0, 0, 139, 139, 139, 219, 219, 226, 226, 226, 299, 299, 299, 310, 310, 310, 352, 352, 380, 380, 401, 402, 404, 404, 408, 408, 408, 515, 515, 515, 527, 547, 547, 585, 585, 612, 612, 612, 681, 703, 709], "ζ = 1/2": [89, 89, 134, 145, 145, 155, 201, 210, 234, 234, 253, 282, 282, 315, 333, 334, 334, 339, 354, 378, 384, 384, 400, 400, 407, 410, 410, 442, 503, 531, 531, 534, 541, 546, 583, 583, 607, 607, 617, 676, 691, 718], "ζ = 1": [124, 124, 159, 159, 185, 185, 210, 210, 230, 230, 279, 279, 306, 306, 325, 325, 332, 332, 358, 358, 365, 365, 407, 407, 414, 414, 469, 469, 495, 495, 552, 552, 563, 563, 580, 580, 596, 596, 628, 628, 711, 711]}, "(ζ, ζ, 0)": {"ζ = 0": [0, 0, 0, 139, 139, 139, 219, 219, 226, 226, 226, 299, 299, 299, 310, 310, 310, 352, 352, 380, 380, 401, 402, 404, 404, 408, 408, 408, 515, 515, 515, 527, 547, 547, 585, 585, 612, 612, 612, 681, 703, 709], "ζ = 1/2": [88, 127, 145, 150, 153, 187, 190, 199, 228, 237, 270, 292, 311, 324, 336, 339, 343, 349, 351, 353, 365, 377, 385, 389, 402, 405, 446, 451, 514, 522, 523, 524, 543, 562, 582, 587, 600, 601, 626, 667, 695, 720], "ζ = 1": [124, 124, 159, 159, 185, 185, 210, 210, 230, 230, 279, 279, 306, 306, 325, 325, 332, 332, 358, 358, 365, 365, 407, 407, 414, 414, 469, 469, 495, 495, 552, 552, 563, 563, 580, 580, 596, 596, 628, 628, 711, 711]}, "(ζ, ζ, ζ)": {"ζ = 0": [0, 0, 0, 139, 139, 139, 219, 219, 226, 226, 226, 299, 299, 299, 310, 310, 310, 352, 352, 380, 380, 401, 402, 404, 404, 408, 408, 408, 515, 515, 515, 527, 547, 547, 585, 585, 612, 612, 612, 681, 703, 709], "ζ = 1/4": [63, 63, 135, 137, 149, 149, 202, 202, 231, 231, 251, 298, 310, 310, 318, 318, 328, 359, 359, 374, 382, 382, 393, 398, 400, 400, 426, 426, 503, 519, 519, 542, 542, 548, 584, 584, 608, 608, 620, 680, 691, 719], "ζ = 1/2": [98, 98, 135, 151, 151, 187, 187, 213, 239, 239, 266, 299, 316, 316, 324, 324, 341, 354, 360, 360, 377, 377, 378, 378, 415, 415, 440, 440, 494, 521, 521, 536, 536, 563, 584, 584, 601, 601, 637, 659, 697, 723]}}, "density_of_states": {"bin_width_cm-1": 40, "percent_of_modes": [0, 1, 3, 8, 5, 6, 3, 6, 14, 10, 6, 3, 5, 8, 9, 5, 2, 5, 1]}, "mean_frequency_cm-1": 392, "mean_frequency_by_element_cm-1": {"Mg": 357, "Ga": 240, "O": 476}, "debye_temperature_of_the_mean_frequency_K": 752, "widest_gap_cm-1": 11, "branch_groups": [{"branches": 8, "range_cm-1": [0, 219], "kinetic_energy_percent": {"Ga": 80, "O": 13}}, {"branches": 26, "range_cm-1": [226, 569], "kinetic_energy_percent": {"O": 61, "Ga": 20, "Mg": 18}}, {"branches": 8, "range_cm-1": [580, 723], "kinetic_energy_percent": {"O": 88}}], "zero_point_energy_meV_per_atom": 72.9, "vibrational_free_energy_meV_per_atom": {"50 K": 73, "100 K": 72, "200 K": 66, "298 K": 53, "600 K": -21, "1000 K": -174}, "vibrational_entropy_J_per_K_mol_atoms": {"50 K": 0.5, "100 K": 2.7, "200 K": 9.2, "298 K": 15.7, "600 K": 30.4, "1000 K": 42.5}, "isochoric_heat_capacity_J_per_K_mol_atoms": {"50 K": 1.4, "100 K": 5.6, "200 K": 13.8, "298 K": 18.4, "600 K": 22.9, "1000 K": 24.2}, "isochoric_specific_heat_at_298_K_J_per_g_K": 0.564, "mean_on_site_force_constant_N_per_m": {"Mg": 206, "Ga": 291, "O": 232}, "rms_displacement_along_one_axis_at_298_K_Å": {"Mg": 0.067, "Ga": 0.061, "O": 0.067}, "rms_displacement_along_one_axis_at_0_K_Å": {"Mg": 0.047, "Ga": 0.035, "O": 0.051}}, "measured": ["Measured on Mg(GaO2)2 (alloy, Fd-3m): highest zone-centre phonon 752.2 cm⁻¹ (Raman)."], "ground_state": {"method": "r²SCAN", "program": "dft", "energy_above_hull_meV_per_atom": 20, "magnetic_order": "none"}, "notes_on_the_results": {"notes": ["The zone's boundary is listed only where a wave doubles the cell. The softest mode there has 73% of its kinetic energy on Ga and 23% on O, and moves the atoms mostly across the wavevector. Ga moves furthest.", "The remaining notes are on the crystal's structure and ground state.", "The crystal lies 20 meV per atom above another structure of this formula, one from OQMD in space group P4_122."]}, "run_times": {"this_property": ["r²SCAN single point, 15 runs: from 7 s (14 atoms, 4×4×4 k-mesh) to 74 s (28 atoms, 32 k-points) on 4 vCPUs (AMD EPYC), summing to 9.3 min.", "r²SCAN single point, 33 runs (56 atoms, 16 k-points): 12 to 31 s each on 16 vCPUs (AMD EPYC), summing to 11 min.", "r²SCAN DFPT permittivity and Born charges with their ground state (14 atoms, 4×4×4 k-mesh, further k-points of its own for the field's response): 15 s on 4 vCPUs (AMD EPYC).", "phonopy, phonon spectrum and thermal properties from given force constants (14 atoms): 8 s on 4 vCPUs (Intel Xeon).", "phonopy, phonon density of states from given force constants (14 atoms): 4 s on 4 vCPUs (Intel Xeon).", "phonopy, phonon dispersion from given force constants (14 atoms): 2 s on 4 vCPUs (Intel Xeon).", "Together these used 3.7 vCPU-hours."]}}